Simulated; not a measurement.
{"formula": "LiLa2MoO6", "space_group": "P2_1/c", "property": "band gap", "method": {"name": "HSE06, without phonons or spin–orbit coupling", "program": "dft", "known_error": "In our one test on a magnet of a 4d or 5d metal HSE06's gap was about 2 eV wider than the measured one, and in 44 magnetic insulators of 3d metals it missed by 0.7 eV on average."}, "notes": ["Those differ slightly, which adds to the error of any difference between the runs, and can by itself fail a check.", "The least direct gap is taken within one spin.", "HSE06's band edges were sought on its k-mesh, at points where the ground state's bands lie at or near their edges, and where its own levels pointed to a narrower gap. So a place that symmetry doesn't fix is usually taken from those bands, and is only rough.", "An atomic sphere holds only a third to three quarters of a 4d or 5d ion's spin.", "Coordinates of k are in the reciprocal axes of the conventional cell.", "The remaining notes are on the crystal's structure and ground state.", "The gap in r²SCAN+U may be too narrow, but a U on Mo or W can also open a gap in a crystal that is really a metal.", "r²SCAN+U can choose the wrong magnetic order, or give one to a crystal that really has none.", "A U can give moments to a compound with one d electron that really has none, as it does the metal SrVO₃, and VO₂, whose ions really pair."], "caution": "Some of these results are doubtful; see the notes after them.", "values": {"band_gap_eV": 1.68, "gap_type": "indirect, but nearly direct", "valence_top_at": "near k = (0.2, 0, −0.07)", "conduction_bottom_at": "zone-boundary point k = (0.5, 0, 0)", "least_direct_gap_eV": 1.71, "least_direct_gap_at": "Γ", "sizes_of_the_largest_moments_within_atomic_spheres_μB": {"Mo": 0.49}}, "structure": {"cell": {"a": 5.585, "b": 5.666, "c": 9.655, "beta": 124.3}, "sites": [["Li", "2a", 0, 0, 0], ["La", "4e", 0.2359, 0.0512, 0.7445], ["Mo", "2d", 0.5, 0, 0.5], ["O", "4e", 0.1636, 0.1939, 0.4541], ["O", "4e", 0.269, 0.7228, 0.4537], ["O", "4e", 0.3444, 0.0242, 0.2562]], "relaxed_in": "r²SCAN+U (U = 2.7 eV on Mo)", "starting_structure": "a measured one from the Crystallography Open Database"}, "ground_state": {"method": "r²SCAN+U", "program": "dft", "energy_above_hull_meV_per_atom": 0, "band_gap_eV": 1.3, "magnetic_order": "ferromagnetic"}, "notes_on_the_results": {"notes": ["Both edges belong to the majority spin.", "HSE06 can hold up moments and open a false gap in a compound of a 4d or 5d metal that is really a metal, as many ruthenates and molybdates are."]}, "run_times": {"this_property": ["HSE06 single point with band energies (20 atoms, 36 k-points, bands at 8 k-points, spin-polarised): 99 s on 16 vCPUs (AMD EPYC).", "PBEsol+U single point, 2 runs (20 atoms, 12 k-points, spin-polarised): 7 to 8 s each on 4 vCPUs (AMD EPYC).", "PBEsol+U search for the lowest filling of the orbitals (20 atoms, 12 k-points, spin-polarised, light settings): 79 s on 4 vCPUs (AMD EPYC 9R45).", "HSE06 single point with band energies (20 atoms, 36 k-points, bands at 8 k-points, spin-polarised): 6.8 min on 16 vCPUs (AMD EPYC).", "Together these used 2.4 vCPU-hours."]}}